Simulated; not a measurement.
{"formula": "Cs2AgBiBr6", "space_group": "Fm-3m", "property": "the optical frequencies, with the atoms that move in each", "method": {"name": "lattice dynamics at Γ, starting from the crystal as relaxed in r²SCAN0", "program": "our DFT code", "run_in": "r²SCAN0", "as_run": ["Our DFT code calculated the vibrations at Γ by perturbation theory in r²SCAN0, for the relaxed crystal. The force constants come from a coarser k-mesh than usual, and are corrected by the change that r²SCAN shows between the two."], "in_general": "The harmonic frequencies at the zone centre of the primitive cell are calculated in the ground state's own method and magnetic order, for a metal or an insulator. They leave out the longitudinal shift, anharmonicity and the rest of the zone, so they can't show that a crystal is stable. Against 15 or more crystals' measurements, r²SCAN's and HSE06's highest frequency was typically 2 or 3% off, more if soft. Our DFT code gives the force constants, or VASP the forces on displaced atoms, from which our own scripts take them. The scripts impose the crystal's symmetry and the acoustic sum rule, and find the modes."}, "notes": ["Our DFT code calculated the vibrations at Γ by perturbation theory in r²SCAN0, for the relaxed crystal. The force constants come from a coarser k-mesh than usual, and are corrected by the change that r²SCAN shows between the two."], "caution": "Some of these results are doubtful; see the notes after them.", "structure": {"cell": {"a": 11.327}, "sites": [["Cs", "8c", 0.25, 0.25, 0.25], ["Ag", "4a", 0, 0, 0], ["Bi", "4b", 0.5, 0.5, 0.5], ["Br", "24e", 0.2495, 0, 0]], "relaxed_in": "r²SCAN0", "starting_structure": "a calculated one from the Materials Project"}, "values": {"lowest_optical_vibration_at_Γ_in_cm⁻¹": -15, "highest_vibration_at_Γ_without_the_longitudinal_shift_in_cm⁻¹": 181}, "notes_on_the_results": {"notes": ["Optical vibrations at Γ in cm⁻¹, each with the element that has the largest share of its kinetic energy: 15i (×3, 100% Br), 34 (×3, 100% Cs), 35 (×3, 74% Cs), 44 (×3, 100% Br), 53 (×3, 58% Br), 70 (×3, 100% Br), 95 (×3, 51% Ag), 136 (×3, 65% Br), 138 (×2, 100% Br), 181 (100% Br). In a polar crystal these are the transverse frequencies.", "The lowest frequency is too near zero to tell whether the crystal would distort, since for such a vibration a real one under 20 cm⁻¹ can't be told from an imaginary one.", "With an imaginary vibration, no element's frequency in step with its copies is given, nor the root mean square of all."], "on_the_method": {"caveats": ["The lowest frequency is too near zero to tell whether the crystal would distort, since for such a vibration a real one under 20 cm⁻¹ can't be told from an imaginary one."]}}, "run_times": {"this_calculation": ["Our DFT code, r²SCAN0 DFPT Γ-point phonons with their ground state (10 atoms, 3×3×3 k-mesh): 4.6 min on 32 vCPUs (AMD EPYC).", "Our DFT code, r²SCAN DFPT Γ-point phonons with their ground state, 2 runs (10 atoms): 26 s (3×3×3 k-mesh) and 56 s (4×4×4 k-mesh) on 16 vCPUs (AMD EPYC).", "Together these used 2.8 vCPU-hours."]}}